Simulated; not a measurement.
{"material": "amorphous SiO₂/largely crystalline HfO₂ with an oxide layer of 75% Li and 25% Ca", "family": "dipole layers between amorphous silica and largely crystalline hafnia", "design": {"dopant": "Li", "codopant": "Ca", "share": 25}, "added_cations_1e14_per_cm2": {"Ca": 1.81, "Li": 5.44}, "method": "Learned potentials made this structure. NEP89 quenched the two films, and PET-MAD relaxed them, and then, with every mass set to 25 u, melted the middle of the stack at 5000 K, held it at 3200 K for 4.5 ps, cooled it to 1400 K in 9 ps and then to 100 K, and relaxed it. r²SCAN at 500 eV (PAW, Γ point, dipole correction) then relaxed it for up to 12 steps, towards 0.12 eV/Å. Atoms tagged 0 stayed where the potentials put them, and those tagged 2 moved as one body. The undoped stacks' and crystalline oxides' values were calculated beforehand in the DFT code, with the same PAW files. A threshold shift is the vacuum step of a blank, which is the same stack with a layer of HfO₂, less this stack's.", "check_against_measurements": "This method missed its check: for six elements, differences between mean shifts were 0.32 V off, where 0.25 was allowed and predicting no change gives 0.44. That supports a large change's direction, and not its size. The other quantities are unchecked. No measured shift was compared for Ca. No measured shift was compared for Li.", "limits": "There is no silicon channel, gate metal or fixed charge, and the layer was put at the interface by hand. The potentials have no explicit long-range electrostatics. PET-MAD's energies favour large dipoles more than r²SCAN's do, so it probably exaggerates differences between layers. The slab's free faces can set its gap. The melt's height is fixed by an assumed volume for each oxide, which the added thickness mostly repeats.", "note": "This is one small glass. Its step scatters from glass to glass by 0.6 to 1.2 V, depending on the layer, so only the mean of many is a prediction. A state's shares are as the DFT code divides it among the atoms, and another division would give other shares.", "zero_of_the_shifts": "The blank only adds HfO₂ to HfO₂, which should shift nothing, yet its vacuum step lies 0.26 ± 0.05 V from that of the stack with no layer, for an unknown cause. So the zero of these shifts is unsure by about that much, and those from the blank were mostly more negative than the measured ones.", "threshold_shift_of_all_cells_V": {"mean": -0.872, "standard_error": 0.086, "cells": 127, "mean_from_the_stack_with_no_layer": -0.613}, "r2SCAN": {"vacuum_step_hafnia_less_silica_eV": 0.938, "slab_gap_eV": 3.059, "highest_filled_state_shares": {"Si": 0.0, "O": 0.95, "Hf": 0.05, "Li": 0.0, "Ca": 0.0}, "lowest_empty_state_shares": {"Si": 0.3, "O": 0.69, "Hf": 0.0, "Li": 0.01, "Ca": 0.0}, "threshold_shift_V": -1.899, "largest_force_left_eV_per_angstrom": 0.199, "dopants": {"Ca": {"effective_coordination_number": 4.6, "oxygen_bond_angstrom": 2.322, "share_of_its_oxygens_on_Si": 0.09, "share_of_its_oxygens_on_Hf": 0.91}, "Li": {"effective_coordination_number": 3.13, "oxygen_bond_angstrom": 1.963, "share_of_its_oxygens_on_Si": 0.53, "share_of_its_oxygens_on_Hf": 0.58}}, "Si_O_Si_bridges": 43, "oxygens_on_one_Si": 9, "O_O_bonds": 0}, "structure_from_the_learned_potentials": {"cell_angstrom": [10.5, 10.5, 28.0], "elements": "Si O Si O O Si Si O Si O O O O Si O Si O O O O Si O Si O O Si Si Si O O O O Si O O Si O O O Si O O O Si O Si O O O O O O O Si Si O O O O O O O Si Si Si O Si O O Si O O Hf Hf Hf Hf Hf O O O Hf Hf O Hf Hf O O O O O O Hf O O O O O O Hf Hf O Hf O O O O O O Hf O O O Hf O Hf O Hf Hf O O O O O Hf O Hf O O O O O Hf Hf O Hf Hf O O O O O O O O Li O Li Li O O Li Li O O Ca Ca Li", "tags": "1111001010010000000001011110000101010010101000101011001100011111111100112221222221112211211212121111121211121212221211212212121212211221211121221111111111111", "positions_angstrom": [[6.995, 4.772, 9.268], [2.395, 1.762, 12.151], [0.884, 2.393, 12.507], [0.759, 3.839, 11.749], [0.617, 8.298, 5.941], [5.634, 7.336, 8.622], [4.048, 4.099, 10.352], [6.863, 6.361, 9.072], [9.102, 9.982, 14.384], [8.092, 10.269, 8.018], [0.619, 5.64, 6.077], [4.849, 7.955, 9.934], [3.835, 1.949, 5.451], [0.667, 4.243, 6.907], [4.625, 6.351, 7.796], [8.202, 0.136, 6.423], [4.425, 3.103, 7.692], [7.179, 9.641, 5.611], [0.771, 4.534, 8.506], [8.822, 2.155, 8.652], [4.677, 1.736, 8.531], [3.912, 2.181, 9.976], [8.435, 2.931, 7.285], [2.277, 8.649, 9.976], [5.552, 4.22, 9.776], [2.957, 6.945, 13.628], [3.014, 1.024, 10.882], [1.352, 7.004, 6.537], [7.817, 1.752, 6.3], [5.42, 7.312, 5.45], [9.778, 3.491, 6.585], [8.796, 9.947, 12.748], [3.579, 0.453, 6.094], [8.348, 3.33, 12.636], [2.006, 3.444, 6.474], [3.653, 8.595, 10.861], [9.753, 10.49, 5.943], [1.272, 7.04, 8.171], [3.412, 7.773, 12.218], [5.799, 8.831, 6.016], [3.945, 10.224, 11.154], [2.869, 7.014, 5.989], [10.292, 1.469, 11.684], [7.788, 0.97, 9.066], [6.238, 1.427, 8.855], [0.658, 9.84, 6.439], [8.107, 4.518, 10.425], [2.009, 0.063, 5.884], [0.905, 6.179, 10.631], [0.725, 9.852, 8.048], [8.126, 0.605, 10.576], [8.18, 0.776, 14.956], [3.978, 0.544, 7.672], [3.627, 3.347, 6.297], [0.581, 5.449, 12.054], [10.337, 9.606, 10.542], [5.976, 8.555, 7.609], [4.214, 4.76, 5.698], [7.401, 4.099, 7.808], [0.155, 10.333, 14.492], [6.807, 5.585, 12.621], [1.835, 0.686, 9.857], [8.104, 4.867, 12.122], [1.545, 5.764, 9.23], [9.42, 0.1, 11.454], [1.543, 6.064, 13.204], [1.139, 9.739, 9.589], [9.517, 5.684, 12.393], [4.566, 9.791, 5.533], [4.319, 6.324, 6.193], [0.681, 2.487, 14.052], [3.019, 5.058, 9.525], [6.964, 4.501, 21.019], [9.552, 2.747, 22.117], [4.302, 9.75, 22.11], [0.221, 6.306, 18.363], [9.554, 9.747, 22.115], [8.405, 1.001, 22.543], [5.555, 6.248, 20.534], [2.834, 6.25, 20.73], [1.718, 4.5, 21.021], [5.478, 6.158, 18.409], [4.218, 9.381, 16.492], [8.059, 1.014, 17.212], [9.551, 6.246, 22.116], [5.596, 4.503, 22.494], [1.424, 1.036, 18.983], [9.446, 1.063, 18.731], [0.345, 8.002, 22.483], [9.446, 7.993, 18.53], [8.975, 2.816, 16.867], [1.718, 8.001, 21.013], [4.158, 7.641, 18.219], [8.404, 4.5, 22.545], [9.353, 6.289, 16.608], [0.345, 4.496, 22.491], [6.747, 8.082, 18.896], [9.281, 9.87, 17.023], [2.635, 8.223, 16.811], [1.433, 1.117, 15.456], [6.761, 9.763, 16.924], [6.967, 7.995, 21.015], [1.536, 6.388, 16.79], [2.831, 2.752, 20.733], [6.836, 1.002, 18.914], [4.359, 0.977, 18.167], [4.475, 4.425, 17.912], [0.307, 2.742, 20.535], [0.093, 2.783, 18.443], [8.086, 6.246, 20.723], [1.533, 9.908, 16.776], [5.552, 2.758, 20.534], [6.968, 1.0, 21.015], [2.831, 9.751, 20.722], [0.33, 9.91, 18.42], [5.594, 1.002, 22.482], [7.469, 2.667, 14.352], [5.239, 9.596, 18.236], [8.405, 7.993, 22.543], [6.386, 2.236, 16.612], [8.08, 2.752, 20.728], [3.155, 8.004, 22.54], [8.579, 8.541, 14.93], [4.302, 2.752, 22.12], [1.517, 8.121, 18.793], [1.716, 1.0, 21.016], [5.759, 2.18, 13.771], [3.154, 0.999, 22.541], [2.389, 7.919, 14.778], [0.304, 9.751, 20.53], [5.595, 8.001, 22.486], [8.181, 8.041, 16.852], [5.418, 2.589, 18.358], [3.154, 4.504, 22.55], [4.303, 6.251, 22.119], [8.102, 4.696, 17.088], [5.554, 9.746, 20.527], [4.152, 6.024, 14.126], [6.727, 6.433, 16.849], [6.855, 4.466, 18.787], [0.31, 6.246, 20.536], [3.195, 1.476, 14.867], [0.345, 0.995, 22.489], [8.078, 9.748, 20.733], [8.198, 9.413, 19.012], [7.428, 4.427, 15.201], [0.41, 6.742, 15.198], [9.244, 2.923, 10.814], [1.505, 4.494, 18.875], [3.889, 4.063, 11.887], [6.282, 5.858, 14.589], [3.963, 2.612, 13.419], [1.203, 2.578, 16.786], [9.554, 4.618, 18.548], [2.552, 4.367, 16.834], [5.121, 0.613, 15.371], [5.02, 5.272, 12.687]]}, "structure_after_r2SCAN": {"cell_angstrom": [10.5, 10.5, 28.0], "elements": "Si O Si O O Si Si O Si O O O O Si O Si O O O O Si O Si O O Si Si Si O O O O Si O O Si O O O Si O O O Si O Si O O O O O O O Si Si O O O O O O O Si Si Si O Si O O Si O O Hf Hf Hf Hf Hf O O O Hf Hf O Hf Hf O O O O O O Hf O O O O O O Hf Hf O Hf O O O O O O Hf O O O Hf O Hf O Hf Hf O O O O O Hf O Hf O O O O O Hf Hf O Hf Hf O O O O O O O O Li O Li Li O O Li Li O O Ca Ca Li", "tags": "1111001010010000000001011110000101010010101000101011001100011111111100112221222221112211211212121111121211121212221211212212121212211221211121221111111111111", "positions_angstrom": [[6.998, 4.778, 9.261], [2.396, 1.834, 12.063], [0.916, 2.499, 12.443], [0.824, 3.959, 11.72], [0.617, 8.298, 5.941], [5.634, 7.336, 8.622], [4.09, 4.168, 10.403], [6.863, 6.361, 9.072], [9.289, 10.133, 14.356], [8.092, 10.269, 8.018], [0.619, 5.64, 6.077], [4.859, 7.986, 9.903], [3.835, 1.949, 5.451], [0.667, 4.243, 6.907], [4.625, 6.351, 7.796], [8.202, 0.136, 6.423], [4.425, 3.103, 7.692], [7.179, 9.641, 5.611], [0.771, 4.534, 8.506], [8.822, 2.155, 8.652], [4.677, 1.736, 8.531], [3.95, 2.161, 9.976], [8.435, 2.931, 7.285], [2.287, 8.646, 9.993], [5.558, 4.225, 9.749], [2.984, 6.949, 13.62], [3.033, 1.027, 10.858], [1.352, 7.004, 6.537], [7.817, 1.752, 6.3], [5.42, 7.312, 5.45], [9.778, 3.491, 6.585], [8.88, 10.034, 12.741], [3.579, 0.453, 6.094], [8.429, 3.382, 12.563], [2.006, 3.444, 6.474], [3.672, 8.581, 10.872], [9.753, 10.49, 5.943], [1.272, 7.04, 8.171], [3.527, 7.674, 12.182], [5.799, 8.831, 6.016], [3.938, 10.214, 11.169], [2.869, 7.014, 5.989], [10.327, 1.565, 11.607], [7.788, 0.97, 9.066], [6.238, 1.427, 8.855], [0.658, 9.84, 6.439], [8.126, 4.536, 10.385], [2.009, 0.063, 5.884], [0.915, 6.257, 10.607], [0.725, 9.852, 8.048], [8.145, 0.637, 10.574], [8.42, 0.982, 14.873], [3.978, 0.544, 7.672], [3.627, 3.347, 6.297], [0.584, 5.554, 12.044], [10.361, 9.656, 10.527], [5.976, 8.555, 7.609], [4.214, 4.76, 5.698], [7.401, 4.099, 7.808], [0.354, 10.458, 14.358], [6.87, 5.65, 12.614], [1.884, 0.688, 9.799], [8.143, 4.91, 12.076], [1.546, 5.768, 9.237], [9.477, 0.174, 11.438], [1.476, 6.249, 13.198], [1.169, 9.748, 9.586], [9.515, 5.784, 12.317], [4.566, 9.791, 5.533], [4.319, 6.324, 6.193], [0.757, 2.61, 13.99], [3.021, 5.062, 9.556], [7.43, 4.758, 20.897], [10.017, 3.005, 21.996], [4.767, 10.008, 21.989], [0.668, 6.522, 18.277], [10.019, 10.005, 21.993], [8.87, 1.259, 22.421], [6.021, 6.506, 20.413], [3.299, 6.507, 20.608], [2.183, 4.758, 20.9], [5.897, 6.366, 18.291], [4.606, 9.578, 16.375], [8.499, 1.27, 17.14], [10.016, 6.504, 21.995], [6.061, 4.761, 22.372], [1.892, 1.275, 18.844], [9.913, 1.293, 18.615], [0.81, 8.26, 22.362], [9.899, 8.271, 18.483], [9.477, 3.03, 16.76], [2.183, 8.259, 20.892], [4.596, 7.846, 18.085], [8.869, 4.758, 22.424], [9.763, 6.56, 16.571], [0.81, 4.754, 22.37], [7.198, 8.324, 18.742], [9.673, 10.101, 16.897], [3.012, 8.443, 16.7], [1.673, 1.262, 15.308], [7.141, 10.059, 16.873], [7.432, 8.253, 20.894], [1.936, 6.614, 16.692], [3.296, 3.01, 20.612], [7.298, 1.338, 18.809], [4.863, 1.25, 17.914], [4.893, 4.665, 17.766], [0.772, 3.0, 20.414], [0.631, 3.015, 18.299], [8.551, 6.504, 20.602], [1.894, 10.116, 16.628], [6.018, 3.016, 20.412], [7.434, 1.258, 20.894], [3.296, 10.009, 20.6], [0.753, 10.146, 18.31], [6.059, 1.26, 22.361], [7.688, 2.919, 14.431], [5.634, 9.806, 18.125], [8.87, 8.251, 22.421], [6.892, 2.633, 16.519], [8.546, 3.01, 20.607], [3.62, 8.262, 22.419], [8.769, 8.693, 14.908], [4.767, 3.01, 21.998], [1.982, 8.376, 18.658], [2.181, 1.258, 20.894], [5.882, 2.725, 13.915], [3.62, 1.256, 22.42], [2.609, 8.107, 14.671], [0.769, 10.009, 20.408], [6.061, 8.258, 22.365], [8.552, 8.257, 16.894], [5.867, 2.888, 18.281], [3.619, 4.761, 22.429], [4.768, 6.509, 21.998], [8.571, 4.897, 17.004], [6.019, 10.004, 20.405], [3.907, 5.811, 14.249], [7.153, 6.619, 16.73], [7.284, 4.699, 18.681], [0.776, 6.503, 20.415], [3.392, 1.424, 14.569], [0.81, 1.253, 22.368], [8.543, 10.005, 20.612], [8.651, 9.759, 18.909], [8.102, 4.726, 15.035], [0.678, 7.021, 15.18], [9.116, 2.887, 10.826], [1.957, 4.734, 18.726], [3.983, 4.077, 11.93], [7.339, 6.331, 14.42], [4.085, 2.661, 13.325], [1.716, 2.798, 16.608], [9.998, 4.837, 18.445], [3.026, 4.671, 16.508], [5.325, 0.963, 15.473], [5.202, 4.919, 13.172]]}, "run_times": ["melt and quench of 2 cells with the learned potential PET-MAD, 64 runs (157 atoms): 1,968 to 5,883 s each on 4 vCPUs (AMD EPYC, Intel Xeon).", "r²SCAN relaxation, 127 runs (157 atoms): 94 to 970 s each on 16 vCPUs (AMD EPYC, Intel Xeon).", "HSE06 single point, 4 runs (157 atoms): 369 to 795 s each on 16 vCPUs (AMD EPYC, Intel Xeon)."]}